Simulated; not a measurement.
{"formula": "CH8N3O4PS", "space_group": "C2/c", "property": "relaxed structure and formation energy", "method": {"name": "r²SCAN+rVV10", "program": "dft", "known_error": "On molecular and organic crystals with hydrogen in our tests, none with a Hubbard U, it put 14 formation energies 0.1 eV per atom below their measured enthalpies, and made volumes 5% too small, on average. Its competing phases and elements may have used any of our builds. Put on one zero, their energies agreed within 0.13 meV per atom in nine of ten, but about one magnetic run in fifty ended in another state."}, "notes": ["The hull is built from a list of measured and predicted phases of these elements, in the same method. Most of those were relaxed by a learned potential and then loosely by DFT, which in a few left the potential's cell as it was.", "The formation energy leaves out zero-point energy, which matters with so much hydrogen, and in our tests those of compounds rich in N–H bonds lay 0.06 to 0.19 eV per atom below their measured enthalpies.", "The cohesive energy is relative to free atoms, and not to free molecules.", "An organic compound can lie far above the hull and still keep, since its bonds change only over high barriers.", "The groups are judged by their atoms' distances, and leave out bonds to metals.", "A label such as H1 counts that element's sites, in the structure's order.", "Our list of phases has no other structure of this formula, so none was compared.", "In a crystal of molecules, the gap in r²SCAN+rVV10 was typically 35 to 45% narrower than by G₀W₀ in our tests."], "structure": {"cell": {"a": 19.46, "b": 8.881, "c": 8.237, "beta": 106.86}, "sites": [["C", "8f", 0.2337, 0.0735, 0.0847], ["H", "8f", 0.0576, 0.5105, 0.6143], ["H", "8f", 0.067, 0.2858, 0.2762], ["H", "8f", 0.0792, 0.1078, 0.827], ["H", "8f", 0.0777, 0.0079, 1.008], ["H", "8f", 0.114, 0.1817, 0.0259], ["H", "8f", 0.1592, 0.4561, 0.8296], ["H", "8f", 0.1767, 0.0608, 0.3829], ["H", "8f", 0.2027, 0.4315, 0.505], ["P", "8f", 0.0421, 0.2765, 0.522], ["O", "8f", 0.0337, 0.3215, 0.0802], ["O", "8f", 0.0481, 0.131, 0.6188], ["O", "8f", 0.075, 0.4056, 0.6529], ["O", "8f", 0.0907, 0.2629, 0.3991], ["N", "8f", 0.1067, 0.0833, 0.9548], ["N", "8f", 0.1748, 0.0247, 0.9651], ["N", "8f", 0.2049, 0.4905, 0.9164], ["S", "8f", 0.2282, 0.2105, 0.224]], "relaxed_in": "r²SCAN+rVV10", "before_relaxation": {"source": "a measured one from the Crystallography Open Database", "space_group": "C2/c", "cell": {"a": 19.799, "b": 8.914, "c": 8.411, "beta": 107.75}, "sites": [["C", "8f", 0.2313, 0.0797, 0.0869], ["H", "8f", 0.0677, 0.487, 0.612], ["H", "8f", 0.0704, 0.284, 0.304], ["H", "8f", 0.0803, 0.107, 0.833], ["H", "8f", 0.0832, 0.013, 0.994], ["H", "8f", 0.1111, 0.179, 0.024], ["H", "8f", 0.1721, 0.455, 0.839], ["H", "8f", 0.1766, 0.038, 0.394], ["H", "8f", 0.2077, 0.456, 0.484], ["P", "8f", 0.0432, 0.2774, 0.5187], ["O", "8f", 0.0317, 0.3225, 0.0794], ["O", "8f", 0.0504, 0.1358, 0.6179], ["O", "8f", 0.0786, 0.407, 0.6418], ["O", "8f", 0.0885, 0.2579, 0.3965], ["N", "8f", 0.1058, 0.0884, 0.9527], ["N", "8f", 0.1738, 0.0343, 0.9626], ["N", "8f", 0.2079, 0.4805, 0.9143], ["S", "8f", 0.2246, 0.2083, 0.2284]]}}, "values": {"formation_energy_eV_per_atom": -0.829, "energy_above_hull_meV_per_atom": 113, "cohesive_energy_eV_per_atom": 4.1, "band_gap_eV": 4.0, "gap_is_direct": true, "least_direct_gap_eV": 4.0, "density_g_per_cm3": 1.84, "volume_Å3_per_atom": 9.46, "magnetic_order": "none", "covalent_groups_of_non_metals_per_formula_unit": {"CH6N3S": 1, "H2PO4": 1}, "dimensions_of_bonding": 0, "is_polar": false, "nearest_neighbours_Å": {"H–O": 1.0, "H–N": 1.01, "C–N": 1.33, "P–O": 1.51, "C–S": 1.7}, "neighbours": {"C": "2 N at 1.33 and 1.35 Å (116° apart) and 1 S at 1.70 Å", "H1 and H2": "1 O at 1.00 to 1.01 Å, facing 1 O at 1.56 to 1.59 Å (O–H···O 172 to 177°)", "H3 and H4": "1 N at 1.05 to 1.06 Å, facing 1 O at 1.66 to 1.73 Å (N–H···O 168 to 170°)", "H5": "1 N at 1.04 Å, facing 1 O at 2.14 Å (N–H···O 128°)", "H6": "1 N at 1.01 Å, facing 1 O at 1.90 Å (N–H···O 175°)", "H7": "1 N at 1.03 Å, facing 1 S at 2.29 Å (N–H···S 156°)", "H8": "1 N at 1.02 Å, facing 1 S at 2.58 Å (N–H···S 147°)", "P": "4 O (1 at 1.51, 1 at 1.52 and 2 at 1.58 Å)", "O1 and O2": "1 P at 1.51 to 1.52 Å", "O3 and O4": "1 H at 1.00 to 1.01 Å and 1 P at 1.58 Å", "N1": "3 H (1 at 1.04, 1 at 1.05 and 1 at 1.06 Å) and 1 N at 1.40 Å", "N2": "1 H at 1.03 Å, 1 C at 1.35 Å and 1 N at 1.40 Å (C–N–N 121°)", "N3": "2 H at 1.01 and 1.02 Å (120° apart) and 1 C at 1.33 Å", "S": "1 C at 1.70 Å"}, "lowest_mixture_of_other_formulas": [{"formula": "(NH4)2HPO4", "space_group": "P2_1/c", "share_of_atoms": 0.593, "formation_energy_eV_per_atom": -1.097, "structure_is_from": "the Materials Project"}, {"formula": "NH4H2PO4", "space_group": "Fdd2", "share_of_atoms": 0.222, "formation_energy_eV_per_atom": -1.296, "structure_is_from": "the Materials Project"}, {"formula": "N2", "space_group": "P4_2/mnm", "share_of_atoms": 0.074, "formation_energy_eV_per_atom": -0.047, "structure_is_from": "the Materials Project"}, {"formula": "C", "share_of_atoms": 0.056}, {"formula": "S", "share_of_atoms": 0.056}], "energy_above_that_mixture_meV_per_atom": 113}, "measured": ["Measured at an unlisted temperature: a = 19.799 Å, b = 8.914 Å, c = 8.411 Å and β = 107.75° (Waskowska, Acta Crystallographica C, 1998; COD 2007746). The relaxed volume is 3.6% smaller. In the measured cell, the relaxed fractional coordinates put every atom but H within 0.14 Å of its measured place, and every H within 0.32 Å. A measured place of H is often rough, above all where it was found with X-rays, which hardly see H and put it too near the atom that it is bonded to.", "Measured: volume 9.82 Å³/atom (293 K, diffraction)."], "notes_on_the_results": {"notes": ["DFT reaches this structure both by itself and after a learned potential has taken the relaxation's first steps. No distortion of lower symmetry was looked for, except any that an order of spins or orbitals brings, so the crystal may be unstable against one.", "The strongest bonds, judged by their lengths, form separate CH₆N₃S and H₂PO₄ groups, and the shortest contact between those is H–O at 1.56 Å. That joins two of one kind of part, and not parts of different kinds. Between atoms other than H it is O–O at 2.57 Å.", "The formation energy is relative to graphite, H₂ molecules, black P (measured enthalpies usually start from red P or else from white P, which lies higher), O₂ molecules, N₂ molecules and orthorhombic S₈.", "The relaxed crystal is itself among the listed phases, and the Materials Project or the COD lists a sample in its space group.", "No moments survive from a start with parallel spins.", "The band gap is direct, at the zone-boundary point k = (1, 0, 0). The valence bands are as high at Γ, to within 0.01 eV. Here k is in the reciprocal axes of the conventional cell."]}, "run_times": {"relaxation_and_ground_state": ["The learned potential PET-MAD, first guess at the structure, which DFT may not use (72 atoms): 33 s on 4 vCPUs (AMD EPYC).", "r²SCAN+rVV10 single point, 2 runs (72 atoms, 16 k-points, spin-polarised): 24 to 28 s each on 16 vCPUs (Intel Xeon).", "r²SCAN+rVV10 relaxation, 4 runs (72 atoms): from 13 s (12 k-points, 8 steps) to 41 s (16 k-points, 14 steps) on 16 vCPUs, summing to 1.7 min.", "r²SCAN+rVV10 single point with band energies, 2 runs (72 atoms, 16 k-points): 13 s (bands at 12 k-points) and 48 s (bands at 54 k-points) on 16 vCPUs.", "Together these used 60 vCPU-minutes."]}}